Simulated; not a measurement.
{"formula": "KAgF4", "space_group": "I4/mcm", "property": "phonon spectrum", "method": {"name": "harmonic phonons by finite displacements in r²SCAN", "program": "The DFT code for the forces and phonopy 4.13 for the interpolation, with our own scripts for the force constants and sums", "known_error": "In our tests of r²SCAN on insulators without moments, the highest optical frequency at Γ, without any longitudinal shift, was typically 1.3% from the measured one (91 crystals) and the entropy at 298 K 1.2% (62), with nine in ten within about 6 and 4%, but one soft polar mode was 30% too low."}, "notes": ["The force constants are from frozen waves at 4 distinct wavevectors, on a superlattice that is at least 11 Å across.", "The LO–TO splitting is from Born charges and ε∞ found by perturbation theory with r²SCAN.", "The optical frequencies at Γ are without the shift of the longitudinal modes.", "The sums over the modes are given whether or not the crystal survives to each temperature, and leave out anharmonicity and thermal expansion.", "An instability between the calculated wavevectors could be missed, as could a weak one to a uniform strain.", "The Debye temperature is that of a Debye spectrum with the same mean frequency, and can lie far from the usual one, which rests on the sound waves.", "The dispersion's lines are in the reciprocal axes of the conventional cell, and run from Γ up to the wave that doubles the primitive cell. A point with * is interpolated, which is least sure for the lowest branches, and can make a real mode imaginary. At ζ = 0 the longitudinal modes have their shift for that direction.", "Wavevectors q are in the reciprocal axes of the conventional cell.", "The remaining notes are on the crystal's structure and ground state.", "In our tests on oxides and fluorides of Cu or Ag that is beyond divalent, the gap in r²SCAN was typically 45 to 65% narrower than HSE06's, which may itself be too wide."], "caution": "Some of these results are doubtful; see the notes after them.", "structure": {"cell": {"a": 5.821, "c": 11.643}, "sites": [["K", "4a", 0, 0, 0.25], ["Ag", "4d", 0, 0.5, 0], ["F", "16l", 0.1679, 0.6679, 0.1146]], "relaxed_in": "r²SCAN", "starting_structure": "a measured one from the Crystallography Open Database"}, "values": {"has_imaginary_modes": null, "highest_frequency_cm-1": 630, "optical_frequencies_at_gamma_cm-1": [22, 22, 63, 78, 78, 112, 133, 134, 134, 146, 146, 159, 159, 162, 197, 199, 220, 225, 228, 235, 243, 243, 244, 258, 258, 484, 484, 527, 532, 577, 583, 583, 589], "highest_longitudinal_frequency_at_gamma_cm-1": 630, "frequencies_at_zone_boundary_cm-1": {"q = (1/2, 1/2, 0)": [8, 46, 47, 56, 63, 65, 67, 71, 83, 100, 123, 148, 156, 161, 164, 166, 173, 187, 212, 225, 227, 230, 234, 236, 242, 246, 260, 261, 480, 492, 530, 530, 581, 584, 589, 600], "q = (0, 0, 1)": [29, 29, 52, 52, 64, 79, 79, 79, 79, 81, 120, 131, 150, 150, 166, 184, 184, 196, 198, 225, 233, 235, 235, 239, 243, 243, 255, 255, 481, 481, 529, 532, 578, 588, 588, 630], "q = (1/2, 0, 1/2)": [37, 37, 48, 48, 62, 62, 73, 73, 116, 116, 131, 131, 134, 134, 168, 168, 180, 180, 219, 219, 224, 224, 235, 235, 252, 252, 262, 262, 485, 485, 528, 528, 584, 584, 600, 600]}, "dispersion_cm-1": {"(ζ, 0, 0)": {"ζ = 0": [0, 0, 0, 22, 22, 63, 78, 88, 112, 133, 134, 143, 146, 146, 159, 159, 162, 197, 199, 220, 225, 228, 235, 243, 244, 251, 258, 279, 484, 484, 527, 533, 577, 583, 589, 613], "ζ = 1/2*": [33, 42, 48, 52, 58, 63, 68, 81, 106, 118, 125, 129, 138, 150, 157, 174, 176, 180, 218, 218, 225, 227, 232, 236, 251, 252, 260, 266, 481, 486, 527, 529, 584, 591, 594, 600], "ζ = 1": [29, 29, 52, 52, 64, 79, 79, 79, 79, 81, 120, 131, 150, 150, 166, 184, 184, 196, 198, 225, 233, 235, 235, 239, 243, 243, 255, 255, 481, 481, 529, 532, 578, 588, 588, 630]}, "(ζ, ζ, 0)": {"ζ = 0": [0, 0, 0, 22, 22, 63, 78, 88, 112, 133, 134, 143, 146, 146, 159, 159, 162, 197, 199, 220, 225, 228, 235, 243, 244, 251, 258, 279, 484, 484, 527, 533, 577, 583, 589, 613], "ζ = 1/4*": [32, 34, 35, 38, 57, 59, 67, 81, 99, 125, 129, 133, 152, 156, 156, 163, 170, 187, 206, 225, 226, 228, 231, 241, 244, 253, 260, 269, 481, 488, 528, 532, 582, 583, 587, 607], "ζ = 1/2": [8, 46, 47, 56, 63, 65, 67, 71, 83, 100, 123, 148, 156, 161, 164, 166, 173, 187, 212, 225, 227, 230, 234, 236, 242, 246, 260, 261, 480, 492, 530, 530, 581, 584, 589, 600]}, "(0, 0, ζ)": {"ζ = 0": [0, 0, 0, 22, 22, 63, 78, 78, 112, 133, 134, 134, 146, 146, 159, 159, 197, 197, 199, 223, 225, 228, 235, 243, 243, 244, 258, 258, 484, 484, 527, 533, 577, 583, 583, 630], "ζ = 1/2*": [19, 19, 37, 37, 53, 64, 74, 74, 108, 108, 116, 132, 151, 151, 173, 173, 183, 197, 197, 224, 228, 233, 235, 242, 243, 243, 256, 256, 482, 482, 528, 532, 577, 585, 585, 630], "ζ = 1": [29, 29, 52, 52, 64, 79, 79, 79, 79, 81, 120, 131, 150, 150, 166, 184, 184, 196, 198, 225, 233, 235, 235, 239, 243, 243, 255, 255, 481, 481, 529, 532, 578, 588, 588, 630]}}, "density_of_states": {"bin_width_cm-1": 40, "percent_of_modes": [7, 15, 6, 12, 11, 16, 12, 0, 0, 0, 0, 0, 6, 6, 9, 2]}, "mean_frequency_cm-1": 240, "mean_frequency_by_element_cm-1": {"K": 140, "Ag": 195, "F": 277}, "debye_temperature_of_the_mean_frequency_K": 461, "widest_gap_cm-1": 201, "branch_groups": [{"branches": 28, "range_cm-1": [0, 279], "kinetic_energy_percent": {"F": 61, "K": 21, "Ag": 17}}, {"branches": 2, "range_cm-1": [480, 492], "kinetic_energy_percent": {"F": 100}}, {"branches": 2, "range_cm-1": [527, 533], "kinetic_energy_percent": {"F": 100}}, {"branches": 4, "range_cm-1": [577, 630], "kinetic_energy_percent": {"F": 72, "Ag": 28}}], "zero_point_energy_meV_per_atom": 44.7, "vibrational_free_energy_meV_per_atom": {"50 K": 44, "100 K": 39, "200 K": 21, "298 K": -6, "600 K": -131, "1000 K": -354}, "vibrational_entropy_J_per_K_mol_atoms": {"50 K": 4.8, "100 K": 11.7, "200 K": 22.9, "298 K": 31.0, "600 K": 47.1, "1000 K": 59.5}, "isochoric_heat_capacity_J_per_K_mol_atoms": {"50 K": 6.9, "100 K": 13.1, "200 K": 19.0, "298 K": 21.6, "600 K": 23.9, "1000 K": 24.6}, "isochoric_specific_heat_at_298_K_J_per_g_K": 0.58, "mean_on_site_force_constant_N_per_m": {"K": 49, "Ag": 497, "F": 123}, "rms_displacement_along_one_axis_at_298_K_Å": null, "rms_displacement_along_one_axis_at_0_K_Å": null, "rms_displacement_by_axis_at_298_K_Å": null}, "ground_state": {"method": "r²SCAN", "program": "dft", "energy_above_hull_meV_per_atom": 0, "magnetic_order": "none"}, "notes_on_the_results": {"notes": ["The mode of 8 cm⁻¹ at q = (1/2, 1/2, 0) is within the calculation's noise of zero, and so might be imaginary.", "The zone's boundary is listed only where a wave doubles the cell. The softest mode there has 93% of its kinetic energy on F. F moves furthest.", "A mode at Γ or on the zone's boundary is too soft, beside the calculation's noise, to be sure of its frequency or that it's real, so the displacements are unsettled and may be far off, and the sums at 50 to 200 K are less sure than the rest."]}, "run_times": {"this_property": ["r²SCAN single point, 9 runs (12 atoms, 128 k-points): 13 to 43 s each on 4 vCPUs (AMD EPYC), summing to 5.0 min.", "r²SCAN single point, 19 runs (24 atoms, 64 k-points): 15 to 35 s each on 16 vCPUs, summing to 6.4 min.", "r²SCAN DFPT permittivity and Born charges with their ground state (12 atoms, 75 k-points, further k-points of its own for the field's response): 9 s on 16 vCPUs (AMD EPYC).", "phonopy, phonon spectrum and thermal properties from given force constants (12 atoms): 4 s on 4 vCPUs (AMD EPYC).", "phonopy, phonon density of states from given force constants (12 atoms): 2 s on 4 vCPUs (AMD EPYC).", "phonopy, phonon dispersion from given force constants (12 atoms): 1 s on 4 vCPUs (AMD EPYC).", "Together these used 2.1 vCPU-hours."]}}